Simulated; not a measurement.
{"formula": "Cs2Se2", "space_group": "Pbam", "property": "relaxed structure and formation energy", "method": {"name": "r²SCAN+rVV10", "program": "dft"}, "notes": ["A learned potential took the relaxation's first steps, and DFT finished it. No distortion of lower symmetry was looked for, except any that an order of spins or orbitals brings, so the crystal may be unstable against one.", "The hull is built from a list of measured and predicted phases of these elements, in the same method. Most of those were relaxed by a learned potential and then loosely by DFT, which in a few left the potential's cell as it was.", "The formation energy is relative to bcc Cs and trigonal Se.", "The gap in r²SCAN+rVV10 is typically 20 to 30% too narrow, by our tests."], "values": {"formation_energy_eV_per_atom": -1.18, "energy_above_hull_meV_per_atom": 0, "cohesive_energy_eV_per_atom": 2.92, "band_gap_eV": 1.6, "gap_is_direct": false, "least_direct_gap_eV": 1.67, "density_g_per_cm3": 4.75, "volume_Å3_per_atom": 37.03, "magnetic_order": "none", "dimensions_of_bonding": 3, "is_polar": false, "nearest_neighbours_Å": {"Se–Se": 2.41, "Cs–Se": 3.58}, "neighbours": {"Cs": "8 Se at 3.58 to 3.96 Å and 3 Cs (1 at 3.65 and 2 at 3.79 Å)", "Se": "1 Se at 2.41 Å and 8 Cs at 3.58 to 3.96 Å"}, "lowest_mixture_of_other_formulas": [{"formula": "Cs2Se3", "space_group": "Cmc2_1", "share_of_atoms": 0.556, "formation_energy_eV_per_atom": -1.013, "structure_is_from": "the Materials Project"}, {"formula": "Cs5Se3", "space_group": "I4/m", "share_of_atoms": 0.444, "formation_energy_eV_per_atom": -1.282, "structure_is_by_analogy": true}], "energy_above_that_mixture_meV_per_atom": -47}, "structure": {"cell": {"a": 5.838, "b": 10.995, "c": 4.616}, "sites": [["Cs", "4g", 0.1679, 0.1401, 0], ["Se", "4h", 0.1262, 0.4131, 0.5]], "relaxed_in": "r²SCAN+rVV10", "before_relaxation": {"source": "a calculated one from the Alexandria database", "space_group": "Pbam", "cell": {"a": 6.176, "b": 11.129, "c": 4.774}, "sites": [["Cs", "4g", 0.1917, 0.1369, 0], ["Se", "4h", 0.1229, 0.4142, 0.5]]}}, "notes_on_the_results": {"notes": ["Only estimates put some other structures of this formula higher, so one may still be lower. They rest partly on stored DFT results in the DFT code's r²SCAN, shifted by a fit to the scale of the DFT code's r²SCAN+rVV10, and partly on a structure that a learned potential relaxed, and DFT didn't. The nearest are in space groups P6_3/mmc, P-62m and Immm, and are estimated to lie about 25, 25 and 35 meV per atom higher.", "The relaxed crystal is itself among the listed phases, one built by analogy with a form of CsTe.", "No moments survive from a start with parallel spins.", "The band gap is indirect, from Γ to a point near k = (0.2, 0, 0). At their nearest, the two edges' k-points lie 0.22 Å⁻¹ apart. The least direct gap lies at a point near k = (0.2, 0, 0). Here k is in the reciprocal axes of the conventional cell."], "on_the_method": {"known_error": "On compounds with a large volume per atom in our tests, it missed measured formation enthalpies by 0.06 eV per atom and volumes by 1.7% on average. Its competing phases and elements may have used any of our builds. Put on one zero, their energies agreed within 0.13 meV per atom in nine of ten, but about one magnetic run in fifty ended in another state."}}, "run_times": {"relaxation_and_ground_state": ["The learned potential PET-MAD, first guess at the structure, which DFT may not use (8 atoms): 15 s on 4 vCPUs (Intel Xeon).", "r²SCAN+rVV10 single point (8 atoms, 36 k-points, spin-polarised): 19 s on 4 vCPUs (Intel Xeon).", "r²SCAN+rVV10 relaxation (8 atoms, 36 k-points, 7 steps): 25 s on 4 vCPUs (Intel Xeon).", "r²SCAN+rVV10 relaxation (8 atoms, 140 k-points, 2 steps): 9 s on 16 vCPUs (Intel Xeon).", "r²SCAN+rVV10 single point with band energies (8 atoms, 36 k-points, bands at 72 k-points): 7 s on 16 vCPUs (Intel Xeon).", "r²SCAN+rVV10 single point with band energies (8 atoms, 36 k-points, bands at 12 k-points): 16 s on 4 vCPUs (Intel Xeon).", "Together these used 9.3 vCPU-minutes."]}}